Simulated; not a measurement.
{"formula": "TlTbS2", "space_group": "R-3m", "property": "electric field gradients and quadrupole couplings", "method": {"name": "r²SCAN+rVV10", "program": "our DFT code", "known_error": "In our tests on 74 crystals, 83 quadrupole couplings of various elements lay typically 10% from the measured ones, and within 25% four times in five, though small ones can be far off."}, "notes": ["The gradients are for atoms at rest. Vzz is the tensor's principal value of largest size. A coupling is the size of eQVzz/h, for the isotope's tabulated quadrupole moment Q (Stone, IAEA, INDC(NDS)-0833, 2021).", "Spin–orbit coupling is left out, which can move the gradients at and beside Tl. In our tests it moved some heavy elements' by next to nothing, and Bi's in Bi₂Se₃ by over half.", "We haven't compared a gradient at Tl with measurement, so the known error doesn't cover it.", "Any hyperfine field from the 4f moments of Tb is left out.", "The remaining notes are on the crystal's structure and ground state.", "Tb is calculated as trivalent, with its 4f electrons held in the core, so their moment and levels are left out. Its PAW file is pslibrary's, regenerated with an added f projector that was set by agreement with VASP.", "The gap in r²SCAN+rVV10 is typically 20 to 30% too narrow, by our tests.", "With spin–orbit coupling a gap in r²SCAN+rVV10 is usually too narrow, so it needn't be nearer the real one than the gap without.", "The ground state's values with spin–orbit coupling are our DFT code's without it, plus the changes that VASP finds in r²SCAN, since our DFT code can't add it with our PAW files that hold 4f electrons in the core."], "caution": "The crystal's structure or ground state is in some doubt; see the notes after the results.", "structure": {"cell": {"a": 4.006, "c": 22.365}, "sites": [["Tl", "3a", 0, 0, 0], ["Tb", "3b", 0, 0, 0.5], ["S", "6c", 0, 0, 0.2337]], "relaxed_in": "r²SCAN+rVV10", "starting_structure": "a calculated one from the Materials Project"}, "values": {"sites": {"Tl": {"Vzz_1e21_V_per_m2": -7.42, "asymmetry": 0.0}, "Tb": {"Vzz_1e21_V_per_m2": null}, "S": {"Vzz_1e21_V_per_m2": 1.11, "asymmetry": 0.0, "Vzz_axis": "along c", "isotope": "33S", "quadrupole_coupling_size_MHz": 1.87, "highest_NQR_line_MHz": 0.935}}}, "ground_state": {"method": "r²SCAN+rVV10", "program": "our DFT code", "energy_above_hull_meV_per_atom": 0, "magnetic_order_without_4f_moments": "none"}, "notes_on_the_results": {"notes": ["In 10²¹ V/m², Vzz comes out as +3.4 (asymmetry 0.00) at Tb. That isn't given as a value, since the 4f electrons are frozen as a round shell, which leaves out their own gradient.", "By Löwdin's projections, S's p orbital along the axis of Vzz holds 1.56 electrons, and the two across it 1.60 each on average. These counts move charge from anions to cations, so they compare only between sites with like neighbours, and to about 0.03 electron. In our tests an imbalance of under 0.2 electron followed the gradient poorly.", "The remaining notes are on the crystal's structure and ground state.", "The ground state's band edges weren't searched for again with spin–orbit coupling, so its gap with that may be too wide."]}, "run_times": {"this_property": ["Our DFT code, r²SCAN+rVV10 single point with electric field gradients (4 atoms, 400 k-points): 6 s on 4 vCPUs (AMD EPYC).", "Our DFT code, r²SCAN+rVV10 single point (4 atoms, 400 k-points): 7 s on 4 vCPUs (AMD EPYC).", "Together these used 52 vCPU-seconds."]}}